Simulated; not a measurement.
{"formula": "LaMg5Ir2", "space_group": "Immm", "property": "surface energy and work function", "of": {"face": "(0 1 0)", "termination": "2 Mg, with LaMgIr2 at 1.49 Å beneath it as cut"}, "method": {"name": "r²SCAN on a slab", "program": "dft", "known_error": "In our r²SCAN tests, work functions were 0.2 eV too low on average and up to 0.7 (37 faces of 16 crystals), and five elements' mean surface energies within 21% of measurement; compounds' are untested."}, "notes": ["The surface stress is rough: in our test on one face of a metal, it went from 0.8 to 1.9 N/m with the mesh and the thickness.", "The cut breaks 19.4 La–Mg (3.76 Å), 9.7 Mg–Ir (2.70 Å) and 9.7 Mg–Mg (2.86 Å) bonds per nm², for the two new faces together.", "The slab is bare and stoichiometric. A learned potential (PET-OMat) chose its cut and starting positions, from which r²SCAN relaxed it. A reconstruction may have been missed, and no other thickness was tried.", "The values leave out spin–orbit coupling."], "structure": {"cell": {"a": 4.213, "b": 8.243, "c": 9.772}, "sites": [["La", "2a", 0, 0, 0], ["Mg", "2d", 0.5, 0, 0.5], ["Mg", "8l", 0, 0.1804, 0.3296], ["Ir", "4j", 0.5, 0, 0.2313]], "relaxed_in": "r²SCAN", "starting_structure": "a calculated one from the Alexandria database", "slab": {"atoms": 24, "thickness_A": 12.4, "surface_cell": {"a": 4.21, "b": 9.77, "gamma": 90.0}}}, "values": {"surface_energy_J_per_m2": 0.93, "work_function_eV": 3.34, "tensile_surface_stress_averaged_over_directions_N_per_m": 1.4, "outer_atoms_move_out_from_slab_middle_A": {"Mg": 0.0}}, "ground_state": {"method": "r²SCAN", "program": "dft", "energy_above_hull_meV_per_atom": 13, "magnetic_order": "none"}, "run_times": {"this_property": ["The learned potential PET-OMat, first guess at the structure, which DFT may not use (8 atoms): 8 s on 4 vCPUs (Intel Xeon).", "The learned potential PET-OMat, screening and relaxations of candidate slabs, 4 runs (at most 112 atoms): from 32 s (1 face) to 3.2 min (13 faces) on 16 vCPUs, summing to 5.5 min.", "r²SCAN relaxation in a fixed cell, 4 runs (cell with vacuum): from 25 s (24 atoms, 36 k-points, 4 steps) to 70 s (32 atoms, 27 k-points, 6 steps) on 16 vCPUs (Intel Xeon), summing to 3.6 min.", "r²SCAN single point, 7 runs: from 38 s (24 atoms, 78 k-points, cell with vacuum) to 1.9 min (32 atoms, 65 k-points, cell with vacuum) on 16 vCPUs (Intel Xeon), summing to 8.5 min.", "Together these used 4.7 vCPU-hours.", "These runs were for 4 cuts of its faces together."]}}